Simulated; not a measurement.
{"series": "Binding of C₂H₃N₃, to give M(III) with 1 × 1,2,3-triazole, at a net charge of +3", "what_changes": "the element M", "about": "These values are gathered from the members' own records, and the series may have further members that aren't given here. A pair of members is compared in the methods that have both. The methods disagree on it if two put it in opposite orders, each by more than any stated margin, and it's otherwise too close to tell if one is within that margin. Signs are counted likewise. A percentage is null where the mean size is within the margin. Agreement between methods doesn't show that they're right.", "quantities": [{"quantity": "log₁₀ K of binding, with 12 outer waters", "methods_and_checks": ["Single points in def2-TZVPD and SMD water, with any CCSD(T) in a local approximation (DLPNO) and near its basis limit, on B3LYP-D4's structures and vibrations of the lowest forms that a learned potential proposed, at 25 °C. Any CCSD(T) has ωB97M-V's outer waters. All methods share their arrangements, which scatter by about 6 kJ/mol a solute, so small differences between members may be chance. Against 553 binding constants that were measured, or follow from measured constants, ωB97M-V's values with 12 outer waters were 2.5 powers of ten off on average (50% of their mean size), with a mean error of +1.8. The other methods' average misses were: PBE0-D3(BJ) 3.3, r²SCAN-D4 2.9, CCSD(T) 2.5 (on 131). Between like-charged cases that differ only in the ion or the ligand, the 2741 changes were off by 67% of their measured mean size, and 92% of the 1754 of a power of ten or more had the right sign. Within one oxidation state, the 2708 changes were off by 67% of their measured mean size, and 92% of the 1736 of a power of ten or more had the right sign. The check of ωB97M-V, whose marks were 2 powers of ten, 50% and 85%, was missed."], "members": [{"member": "Fe", "note": "[Fe(H₂O)₆]³⁺ + C₂H₃N₃ ⇌ [Fe(C₂H₃N₃)(H₂O)₅]³⁺ + H₂O.", "ωB97M-V": -0.9, "PBE0-D3(BJ)": -1.2, "r²SCAN-D4": -1.7}, {"member": "Ga", "note": "[Ga(H₂O)₆]³⁺ + C₂H₃N₃ ⇌ [Ga(C₂H₃N₃)(H₂O)₅]³⁺ + H₂O.", "ωB97M-V": -0.9, "PBE0-D3(BJ)": -1.0, "r²SCAN-D4": -1.9, "CCSD(T)": -0.5}, {"member": "Ru", "note": "[Ru(H₂O)₆]³⁺ + C₂H₃N₃ ⇌ [Ru(C₂H₃N₃)(H₂O)₅]³⁺ + H₂O.", "ωB97M-V": 7.8, "PBE0-D3(BJ)": 7.6, "r²SCAN-D4": 8.2}, {"member": "In", "note": "[In(H₂O)₆]³⁺ + C₂H₃N₃ ⇌ [In(C₂H₃N₃)(H₂O)₅]³⁺ + H₂O.", "ωB97M-V": 2.9, "PBE0-D3(BJ)": 3.2, "r²SCAN-D4": 2.8, "CCSD(T)": 3.3}], "agreement": {"margin": 0.5, "all methods": {"on_each_member's_sign": {"agree": 3, "disagree": 0, "too_close_to_tell": 1}, "on_each_pair's_order": {"agree": 5, "disagree": 0, "too_close_to_tell": 1}}, "PBE0-D3(BJ) against ωB97M-V": {"on_each_member's_sign": {"agree": 4, "disagree": 0}, "on_each_pair's_order": {"agree": 5, "disagree": 0, "too_close_to_tell": 1}, "mean_difference": -0.075, "mean_absolute_difference_as_percent_of_the_mean_size": 7.2, "mean_absolute_difference_in_changes_between_members_as_percent_of_their_mean_size": 6.4}, "r²SCAN-D4 against ωB97M-V": {"on_each_member's_sign": {"agree": 4, "disagree": 0}, "on_each_pair's_order": {"agree": 5, "disagree": 0, "too_close_to_tell": 1}, "mean_difference": -0.375, "mean_absolute_difference_as_percent_of_the_mean_size": 18.4, "mean_absolute_difference_in_changes_between_members_as_percent_of_their_mean_size": 16.4}, "CCSD(T) against ωB97M-V": {"on_each_member's_sign": {"agree": 1, "disagree": 0, "too_close_to_tell": 1}, "on_each_pair's_order": {"agree": 1, "disagree": 0}, "mean_difference": 0.4, "mean_absolute_difference_as_percent_of_the_mean_size": 21.1, "mean_absolute_difference_in_changes_between_members_as_percent_of_their_mean_size": 0.0}}}, {"quantity": "log₁₀ K of binding, with no outer waters", "methods_and_checks": ["Single points in def2-TZVPD and SMD water, with any CCSD(T) in a local approximation (DLPNO) and near its basis limit, on B3LYP-D4's structures and vibrations of the lowest forms that a learned potential proposed, at 25 °C. Each species' form was chosen by ωB97M-V, allowing for outer waters, and so needn't be its lowest without them, or in another method. Against 553 binding constants that were measured, or follow from measured constants, ωB97M-V's values with no outer waters were 9.3 powers of ten off on average (185% of their mean size), with a mean error of +9.3. The other methods' average misses were: PBE0-D3(BJ) 10.0, r²SCAN-D4 10.1, LC-ωPBE-D3(BJ) 10.4, CCSD(T) 9.1 (on 188). Between like-charged cases that differ only in the ion or the ligand, the 2741 changes were off by 121% of their measured mean size, and 93% of the 1754 of a power of ten or more had the right sign. Within one oxidation state, the 2708 changes were off by 120% of their measured mean size, and 93% of the 1736 of a power of ten or more had the right sign. The check of ωB97M-V, whose marks were 2 powers of ten, 50% and 85%, was missed."], "members": [{"member": "Fe", "note": "[Fe(H₂O)₆]³⁺ + C₂H₃N₃ ⇌ [Fe(C₂H₃N₃)(H₂O)₅]³⁺ + H₂O.", "ωB97M-V": 1.1, "PBE0-D3(BJ)": 2.1, "r²SCAN-D4": 1.3, "LC-ωPBE-D3(BJ)": 2.5}, {"member": "Ga", "note": "[Ga(H₂O)₆]³⁺ + C₂H₃N₃ ⇌ [Ga(C₂H₃N₃)(H₂O)₅]³⁺ + H₂O.", "ωB97M-V": 1.4, "PBE0-D3(BJ)": 2.1, "r²SCAN-D4": 1.4, "LC-ωPBE-D3(BJ)": 2.5, "CCSD(T)": 1.9}, {"member": "Ru", "note": "[Ru(H₂O)₆]³⁺ + C₂H₃N₃ ⇌ [Ru(C₂H₃N₃)(H₂O)₅]³⁺ + H₂O.", "ωB97M-V": 8.7, "PBE0-D3(BJ)": 10.0, "LC-ωPBE-D3(BJ)": 9.9}, {"member": "In", "note": "[In(H₂O)₆]³⁺ + C₂H₃N₃ ⇌ [In(C₂H₃N₃)(H₂O)₅]³⁺ + H₂O.", "ωB97M-V": 1.9, "PBE0-D3(BJ)": 2.6, "r²SCAN-D4": 1.9, "LC-ωPBE-D3(BJ)": 3.0, "CCSD(T)": 2.3}]}, {"quantity": "the product's shortest bond from the centre to that ligand, in Å", "methods_and_checks": ["B3LYP-D4 in C-PCM water, with no outer waters. Each species' form was chosen by ωB97M-V, allowing for outer waters, and so needn't be its lowest without them, or in another method."], "members": [{"member": "Fe", "note": "In [Fe(C₂H₃N₃)(H₂O)₅]³⁺.", "B3LYP-D4": 2.084}, {"member": "Ga", "note": "In [Ga(C₂H₃N₃)(H₂O)₅]³⁺.", "B3LYP-D4": 2.016}, {"member": "Ru", "note": "In [Ru(C₂H₃N₃)(H₂O)₅]³⁺.", "B3LYP-D4": 2.019}, {"member": "In", "note": "In [In(C₂H₃N₃)(H₂O)₅]³⁺.", "B3LYP-D4": 2.198}]}]}